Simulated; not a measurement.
{"fragment": "Cp", "formula": "C5H5", "abbreviations": {"Cp": "cyclopentadienyl, C5H5"}, "face": "ZrSi₂(021)", "about": "Part of a network of reactions for the thermal atomic layer deposition of ZrSi2 on itself. The slab was cut from the crystal at rev-vdW-DF2's lattice (a = 3.698, b = 14.789, c = 3.674 Å), and is 8.9 Å thick, with its lowest 56% of atoms held and Si outermost. In rev-vdW-DF2 it had the lowest surface energy, by only 2.8%, of 36 endings of 9 low-index faces that aren't polar, each in its smallest cell, at chemical potentials midway between those of the film's equilibria with its two neighbouring solids. In rev-vdW-DF2's tests of this slab with Cl, CO and an adatom, a finer k-mesh than the energies' moved an energy of adsorption by up to 0.02 eV (1.3%), a wider cell (where the site was the same) by 0.03 eV (2.3%), and more held layers by 0.10 eV (7.1%), where the percentages are of those energies' mean size. By rev-vdW-DF2's static energies this ending would take up more Si even at the film's Si-poor limit, so a lone fragment here binds to a face that would probably be partly covered.", "method": "Plane-wave PAW DFT. rev-vdW-DF2 made the structures and vibrations, from starts that learned potentials proposed, and r²SCAN+rVV10, optB88-vdW and RPBE are single points on those structures. optB88-vdW is close kin to rev-vdW-DF2, so their agreement shows little, and RPBE has no dispersion, so it binds large fragments too weakly. A star marks what is adsorbed. Each fragment is alone in its cell on a clean face, where a film that grows is crowded and rough. Energies are electronic, with no zero-point energy unless they say so. The slab is Zr18Si36, with its lowest 30 atoms held, in a cell of 0.92 nm² by 25 Å, with a dipole correction. Its k-mesh is 2×2 shifted for structures and 3×3 for energies, which are extrapolated from a Gaussian smearing of 0.2 eV. Each energy had a search for lower electronic states. rev-vdW-DF2's also tested for a magnet, and the other methods have spin only where it found one. Free molecules and solids were relaxed in rev-vdW-DF2 too, in cells and meshes of their own, and each method has one cutoff for them and the slab. Atoms count as bonded within 1.22 times the sum of their covalent radii plus 0.1 Å, and hollows of different stacking aren't told apart. Wavenumbers are with the slab held still, so by the reduced mass the stretch of a bond to one of its atoms is too low, by up to about half where that atom is much the lighter.", "search": "The learned potential PET-MAD relaxed 112 starts, which were made by docking it at random sites. It then tried 96 changes to the lowest. Another learned potential relaxed 144 more starts. DFT relaxed 5 of the proposed structures.", "known_errors": ["Against 9 binding energies of H, O and small molecules on Ru, Rh and Ir, derived from measurements, the mean absolute error was 0.33 eV (29% of the mean size) in rev-vdW-DF2, 0.49 (43%) in r²SCAN+rVV10, 0.33 (29%) in optB88-vdW and 0.29 (25%) in RPBE. In rev-vdW-DF2, all of them were too strong. RPBE's error is mostly that of NH₃ and two alkanes, which it binds too weakly or not at all. In rev-vdW-DF2, 7 differences between them of over 0.2 eV (0.61 on average) were 25% off, and 100% had the right sign. So rev-vdW-DF2 missed our pass mark (0.2 eV and 25%, with differences under 50% off and 85% right in sign). Trends between faces are barely tested. No measured case had a halogen, a precursor or a large ligand, or was on Mo or a compound.", "A random 75 early fragments were searched again, about three times as hard and from another seed. In rev-vdW-DF2 that found a state over 0.1 eV lower (3% of a mean formation energy) in 6 of them, by at most 0.8 eV. The larger ones among them had had about 50 to 65 starts on PET-MAD, where later ones have 112."], "formation_energy_eV": {"reaction": "5 CH4(g) → (Cp)* + 7.5 H2(g)", "rev-vdW-DF2": 5.03, "r²SCAN+rVV10": 5.7, "optB88-vdW": 4.99, "RPBE": 6.56, "range": "1.57 eV, 28% of their mean size (0.71 eV without RPBE)", "signs": "agree"}, "in_rev-vdW-DF2": {"bonded": "C to 1 Si; C to 1 Zr", "bonds_to_the_slab_Å": {"C7–Si(s)": [1.99], "C9–Zr(s)": [2.82]}, "own_bonds_Å": {"C1–C3": 1.44, "C3–C5": 1.37, "C5–C7": 1.47, "C1–C9": 1.39, "C7–C9": 1.48}, "bader_charge_e": -0.63, "bader_charges_e": {"C1": -0.1, "C3": -0.04, "C5": -0.05, "C7": -0.52, "C9": -0.17}, "work_function_eV": {"clean": 4.95, "with_it": 4.43}, "d_band_centre_of_the_bonded_atoms_when_clean_eV": 1.31, "largest_move_of_a_slab_atom_Å": 0.22, "poses_and_their_eV_above_it_on_the_structures_mesh": [["C to 1 Si; C to 1 Zr", 0.0], ["C to 1 Zr; C to 1 Si", 0.0], ["C to 1 Si", 0.05], ["C to 1 Si (×2); C to 1 Zr", 0.35]], "structure_Å": "C1 0.00 0.00 1.94; H2 -0.80 0.71 2.14; C3 -0.03 -1.41 2.25; H4 -0.91 -1.95 2.61; C5 1.20 -1.95 1.99; H6 1.49 -2.99 2.12; C7 2.08 -0.91 1.44; H8 3.11 -0.86 1.80; C9 1.26 0.32 1.47; H10 1.68 1.32 1.33; Si(s) 2.25 -1.15 -0.53; Zr(s) -0.10 0.43 -1.00"}, "run_times": ["a search for a fragment's poses with the learned potential PET-MAD (64 atoms): 472 s on 16 vCPUs (AMD EPYC).", "relaxations with a learned potential, and not DFT (64 atoms): 16 s on one shared H100.", "rev-vdW-DF2 relaxation of a slab, 6 runs (54 to 64 atoms): 18 to 209 s each on 16 vCPUs (AMD EPYC, Intel Xeon).", "rev-vdW-DF2 single point on a slab, with a search for lower electronic states, 4 runs (54 to 64 atoms): 11 to 474 s each on 16 vCPUs (AMD EPYC, Intel Xeon).", "r²SCAN+rVV10 single point on a slab, with a search for lower electronic states, 2 runs (54 to 64 atoms): 64 to 105 s each on 16 vCPUs (AMD EPYC, Intel Xeon).", "optB88-vdW single point on a slab, with a search for lower electronic states, 2 runs (54 to 64 atoms): 33 to 50 s each on 16 vCPUs (AMD EPYC, Intel Xeon).", "RPBE single point on a slab, with a search for lower electronic states, 2 runs (54 to 64 atoms): 16 to 27 s each on 16 vCPUs (AMD EPYC).", "rev-vdW-DF2 force constants of an adsorbate by finite differences in the DFT code, 2 runs (64 atoms): 444 to 625 s each on 16 vCPUs (AMD EPYC, Intel Xeon)."]}